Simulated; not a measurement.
{"formula": "YNi2PaO6", "space_group": "P2_1/c", "property": "orbital make-up of the electronic states", "method": {"name": "r²SCAN+U (U = 2.4 eV on Ni), with Löwdin's projections of the states", "program": "our DFT code", "known_error": "In our tests on eleven compounds of Cr to Ni, VASP's U, which acts on other orbitals than our DFT code's, gave the d states 1 to 9 points more of the valence edge, in one made the lowest empty state another band's, and moved the d states' centre up by up to 0.4 eV and the anion's p down by up to 0.6 in the five where those were compared, while another choice of orbitals often changes a share by 10 to 60% of itself."}, "notes": ["Our DFT code projects the states on free atoms' orbitals, made orthogonal by Löwdin's method, and our own script averages over energy, so counts and shares are approximate.", "A shell's centre is the mean energy of the middle 80% of its filled states, over all its element's atoms, and its marks are the means around their 10% and 90% points. Its count includes its share of the bonds, so a formally empty shell has one too.", "What a shell has below the lowest energy that is counted, as in the 2s bands of N, O and F, is left out, so its count can be short.", "Energies are from the valence-band top, and states are counted down to −12 eV. A shell may have gaps between its marks, so its centre is a mean and needn't be a level. Weight in a distant band can pull a mark far out, and the centre too.", "The U lowers the filled states of the shell that it acts on and raises the empty ones, so these figures depend on its size.", "In reality the 5f states of Pa are much changed by spin–orbit coupling and by correlation, which are left out, so their figures are only a rough guide.", "The shares of the highest filled and the lowest empty state are means over any states that are degenerate with them. Those within 0.3 eV can differ, since a flatter band nearby can outweigh that state.", "The rest of the states lies in shells that aren't named, such as most elements' outer s, or in no orbital, as between the atoms. Most metals' empty p shells aren't projected on, so their neighbours' counts and shares take in part of that weight.", "The d shells of Y and Pa are wide enough to take in part of the neighbours' states, so their weight in the filled states can be too high.", "The remaining notes are on the crystal's structure and ground state.", "Few compounds of Pa have been made, so a missing competing phase is likelier than usual.", "In our tests on oxides of divalent Mn or Ni, the gap in r²SCAN with a U was mostly too narrow, by up to 1.8 eV.", "r²SCAN+U can choose the wrong magnetic order, or give one to a crystal that really has none."], "caution": "The crystal's structure or ground state is in some doubt; see the notes after the results.", "structure": {"cell": {"a": 5.481, "b": 5.587, "c": 9.873, "beta": 123.13}, "sites": [["Y", "2a", 0, 0, 0], ["Ni", "4e", 0.2322, 0.0228, 0.7482], ["Pa", "2d", 0.5, 0, 0.5], ["O", "4e", 0.1051, 0.127, 0.2527], ["O", "4e", 0.2452, 0.6575, 0.0811], ["O", "4e", 0.4375, 0.1711, 0.0856]], "relaxed_in": "r²SCAN+U (U = 2.4 eV on Ni)", "starting_structure": "a calculated one from the Alexandria database"}, "values": {"filled_shells": {"Y 4d": {"electrons_per_atom": 1.2, "centre_eV": -2.84, "lower_mark_eV": -4.6, "upper_mark_eV": -0.9}, "Ni 3d": {"electrons_per_atom": 8.2, "centre_eV": -2.95, "lower_mark_eV": -5.1, "upper_mark_eV": -0.8}, "Pa 6d": {"electrons_per_atom": 1.6, "centre_eV": -3.41, "lower_mark_eV": -4.9, "upper_mark_eV": -1.3}, "Pa 5f": {"electrons_per_atom": 1.5, "centre_eV": -1.73, "lower_mark_eV": -3.7, "upper_mark_eV": -0.5}, "O 2p": {"electrons_per_atom": 4.9, "centre_eV": -2.24, "lower_mark_eV": -4.4, "upper_mark_eV": -0.5}}, "shares_within_0.3_eV_of_the_valence_band_top_percent": {"O 2p": 68, "Ni 3d": 23, "Pa 5f": 4, "Y 4d": 1, "Pa 6d": 1, "the rest": 4}, "shares_within_0.3_eV_of_the_conduction_band_bottom_percent": {"Ni 3d": 65, "Pa 5f": 21, "O 2p": 7, "Y 4d": 2, "Pa 6d": 1, "the rest": 3}, "shares_of_the_highest_filled_state_percent": {"O 2p": 63, "Ni 3d": 28, "Pa 5f": 4, "Y 4d": 1, "the rest": 3}, "shares_of_the_lowest_empty_state_percent": {"Ni 3d": 60, "Pa 5f": 23, "O 2p": 8, "Y 4d": 4, "Pa 6d": 2, "the rest": 3}}, "ground_state": {"method": "r²SCAN+U", "program": "our DFT code", "energy_above_hull_meV_per_atom": 267, "magnetic_order": "antiferromagnetic"}, "notes_on_the_results": {"notes": ["The remaining notes are on the crystal's structure and ground state.", "The electrons with a U may settle in several states, and this is the lowest that a search found in this cell."]}, "run_times": {"this_property": ["Our DFT code, r²SCAN+U single point with density of states (20 atoms, 75 k-points, 700-point k-mesh for the density of states, spin-polarised): 5.2 min on 16 vCPUs (Intel Xeon)."]}}